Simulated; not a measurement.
{"formula": "Ca2BiScO6", "space_group": "P2_1/c", "property": "Raman spectrum", "method": {"name": "harmonic modes at Γ, from force constants, Born charges and Raman tensors by perturbation theory in r²SCAN, with Placzek's formula for a powder's areas at 532 nm and 300 K, off resonance", "program": "The DFT code, with our own scripts for the modes, their symmetries and their areas", "known_error": "In our tests on 40 insulators, half of 110 measured Raman lines were met within 1.4%, and nine in ten within 7%; the line of largest area was the one that is measured strongest in 8 of 10 crystals (whose spectra we took from memory), and no efficiency was set against a measured one."}, "notes": ["Strongest means of largest area. Widths aren't calculated, and a narrow line may stand taller.", "Only a few kinds of bond are examined in naming a mode's motion, so it may also stretch others.", "The vibrations are calculated without spin–orbit coupling, which can shift them with such heavy atoms.", "The remaining notes are on the crystal's structure and ground state.", "The gap in r²SCAN is typically 20 to 30% too narrow, by our tests."], "caution": "Some of these results are doubtful; see the notes after them.", "structure": {"cell": {"a": 5.57, "b": 5.769, "c": 9.739, "beta": 124.76}, "sites": [["Ca", "4e", 0.2655, 0.0553, 0.7502], ["Bi", "2a", 0, 0, 0], ["Sc", "2d", 0.5, 0, 0.5], ["O", "4e", 0.1396, 0.0437, 0.2495], ["O", "4e", 0.2542, 0.7001, 0.0583], ["O", "4e", 0.3605, 0.2, 0.0573]], "relaxed_in": "r²SCAN", "starting_structure": "a calculated one from the Alexandria database"}, "values": {"lines_allowed_by_symmetry": 24, "strongest_line_cm-1": 674, "strongest_line_percent_of_area": 60, "strongest_line_efficiency_1e-9_per_cm_per_sr": 1000, "total_efficiency_1e-9_per_cm_per_sr": 1700, "lines": [{"frequency_cm-1": 146, "symmetry": "Ag", "area_percent_of_strongest": 2, "kinetic_energy_and_motion": "O 69%, Ca 31%"}, {"frequency_cm-1": 156, "symmetry": "Ag", "area_percent_of_strongest": 1, "kinetic_energy_and_motion": "Ca 68%, O 32%"}, {"frequency_cm-1": 161, "symmetry": "Bg", "area_percent_of_strongest": "<1", "kinetic_energy_and_motion": "O 80%, Ca 20%"}, {"frequency_cm-1": 181, "symmetry": "Ag", "area_percent_of_strongest": 1, "kinetic_energy_and_motion": "Ca 89%"}, {"frequency_cm-1": 183, "symmetry": "Bg", "area_percent_of_strongest": "<1", "kinetic_energy_and_motion": "Ca 90%"}, {"frequency_cm-1": 212, "symmetry": "Bg", "area_percent_of_strongest": 2, "kinetic_energy_and_motion": "Ca 59%, O 41%"}, {"frequency_cm-1": 221, "symmetry": "Bg", "area_percent_of_strongest": 2, "kinetic_energy_and_motion": "O 50%, Ca 50%"}, {"frequency_cm-1": 252, "symmetry": "Bg", "area_percent_of_strongest": "<1", "kinetic_energy_and_motion": "O 51%, Ca 49%"}, {"frequency_cm-1": 258, "symmetry": "Ag", "area_percent_of_strongest": 2, "kinetic_energy_and_motion": "Ca 74%, O 26%"}, {"frequency_cm-1": 269, "symmetry": "Ag", "area_percent_of_strongest": 8, "kinetic_energy_and_motion": "O 90%"}, {"frequency_cm-1": 292, "symmetry": "Ag", "area_percent_of_strongest": 6, "kinetic_energy_and_motion": "O 80%, Ca 20%"}, {"frequency_cm-1": 316, "symmetry": "Bg", "area_percent_of_strongest": "<1", "kinetic_energy_and_motion": "O 84%, Ca 16%"}, {"frequency_cm-1": 352, "symmetry": "Bg", "area_percent_of_strongest": "<1", "kinetic_energy_and_motion": "O 91%"}, {"frequency_cm-1": 355, "symmetry": "Ag", "area_percent_of_strongest": 9, "kinetic_energy_and_motion": "O 93%"}, {"frequency_cm-1": 404, "symmetry": "Ag", "area_percent_of_strongest": 5, "kinetic_energy_and_motion": "O 100%"}, {"frequency_cm-1": 409, "symmetry": "Ag", "area_percent_of_strongest": 10, "kinetic_energy_and_motion": "O 100%"}, {"frequency_cm-1": 410, "symmetry": "Bg", "area_percent_of_strongest": 5, "kinetic_energy_and_motion": "O 97%"}, {"frequency_cm-1": 439, "symmetry": "Bg", "area_percent_of_strongest": 4, "kinetic_energy_and_motion": "O 99%"}, {"frequency_cm-1": 502, "symmetry": "Ag", "area_percent_of_strongest": 5, "kinetic_energy_and_motion": "O 100%; stretches Bi–O"}, {"frequency_cm-1": 511, "symmetry": "Ag", "area_percent_of_strongest": "<1", "kinetic_energy_and_motion": "O 100%; stretches Bi–O"}, {"frequency_cm-1": 512, "symmetry": "Bg", "area_percent_of_strongest": 4, "kinetic_energy_and_motion": "O 100%; stretches Bi–O"}, {"frequency_cm-1": 641, "symmetry": "Bg", "area_percent_of_strongest": "<1", "kinetic_energy_and_motion": "O 97%; stretches Bi–O and Sc–O"}, {"frequency_cm-1": 674, "symmetry": "Ag", "area_percent_of_strongest": 100, "kinetic_energy_and_motion": "O 100%; stretches Bi–O and Sc–O"}, {"frequency_cm-1": 678, "symmetry": "Bg", "area_percent_of_strongest": "<1", "kinetic_energy_and_motion": "O 99%; stretches Bi–O and Sc–O"}], "optical_modes_by_where_symmetry_allows_them": {"Raman": "12Ag + 12Bg", "infrared": "17Au + 16Bu"}, "mean_electronic_permittivity": 4.44}, "ground_state": {"method": "r²SCAN", "program": "dft", "energy_above_hull_meV_per_atom": 0, "magnetic_order": "none"}, "notes_on_the_results": {"notes": ["In the vibration at 674 cm⁻¹, with the largest move of an atom taken as 0.1 Å, the first-order changes of length include +0.09 to +0.10 Å for Bi–O (2.10 Å long), −0.09 Å for Sc–O (2.10 to 2.11 Å long) and −0.03 to +0.02 Å for Ca–O (2.33 to 2.63 Å long, and changing most at 2.35).", "For the three strongest lines, the sites with at least 15% of the kinetic energy are: O2 (36%), O3 (34%) and O1 (30%) in the Ag line at 674 cm⁻¹; O3 (44%) and O1 (41%) in the Ag line at 409 cm⁻¹; O1 (42%), O2 (30%) and O3 (21%) in the Ag line at 355 cm⁻¹. An element's sites are numbered in the structure's order.", "With a least direct gap of only 2.82 eV in r²SCAN, the Raman strengths are rough, and in our test a gap of 1.2 eV gave ZnO the wrong strongest line. They grow fast as a gap narrows, so any error in the gap shows in them, and a laser of 2.33 eV that is near the real gap, or above it, gives other strengths, by resonance.", "A separate calculation of its harmonic spectrum, by frozen waves, found no imaginary mode at its own wavevectors."]}, "run_times": {"this_property": ["r²SCAN DFPT Γ-point phonons, permittivity and Born charges with their ground state (20 atoms, 60 k-points, further k-points of its own for the field's response): 44 s on 16 vCPUs (AMD EPYC).", "r²SCAN DFPT Raman tensors and χ⁽²⁾ with their ground state (20 atoms, 48 k-points, further k-points of its own for the field's response): 3.0 min on 16 vCPUs (Intel Xeon).", "Together these used 59 vCPU-minutes."]}}